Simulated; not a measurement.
{"formula": "Ti2ZnIn", "space_group": "P4/mmm", "property": "relaxed structure and formation energy", "method": {"name": "r²SCAN", "program": "dft", "known_error": "On alloys and other crystals with few anions or none in our tests, it missed measured formation enthalpies by 0.05 eV per atom and volumes by 1.5% on average. Its competing phases and elements may have used one too. Put on one zero, their energies agreed within 0.13 meV per atom in nine of ten, but about one magnetic run in fifty ended in another state."}, "notes": ["A learned potential took the relaxation's first steps, and DFT finished it. No distortion of lower symmetry was looked for, except any that an order of spins or orbitals brings, so the crystal may be unstable against one.", "The hull is built from a list of measured and predicted phases of these elements, in the same method. Most of those were relaxed by a learned potential and then loosely by DFT, which in a few left the potential's cell as it was.", "In our tests the cohesive energies of 22 transition metals missed by 0.4 eV per atom on average, and a compound carries its elements' errors in proportion.", "The states at the Fermi level are averaged over about 0.1 eV.", "The formation energy is relative to ω-Ti (lower in r²SCAN than its usual form), hcp Zn and tetragonal In.", "Our list of phases has no other structure of this formula, so none was compared.", "r²SCAN can give a metal moments that are too large, or that the real one lacks, and can choose the wrong order."], "values": {"formation_energy_eV_per_atom": -0.283, "energy_above_hull_meV_per_atom": 0, "cohesive_energy_eV_per_atom": 3.59, "band_gap_eV": 0.0, "states_at_fermi_level_per_eV_per_atom": 0.26, "unenhanced_sommerfeld_coefficient_mJ_per_K2_per_mol_of_atoms": 0.6, "density_g_per_cm3": 6.6, "volume_Å3_per_atom": 17.36, "magnetic_order": "antiferromagnetic", "kind_of_order_is_decided_in_this_method": true, "net_moment_μB_per_formula_unit": 0.0, "dimensions_of_bonding": 3, "is_polar": false, "nearest_neighbours_Å": {"Ti–Ti": 2.85, "Zn–In": 2.85}, "neighbours": {"Ti": "4 Ti at 2.85 Å, 4 Zn at 2.94 Å and 4 In at 2.94 Å [cuboctahedron]", "Zn": "4 In at 2.85 Å and 8 Ti at 2.94 Å [cuboctahedron]", "In": "4 Zn at 2.85 Å and 8 Ti at 2.94 Å [cuboctahedron]"}, "lowest_mixture_of_other_formulas": [{"formula": "Ti4Zn3In", "space_group": "P4/mmm", "share_of_atoms": 0.667, "formation_energy_eV_per_atom": -0.273, "structure_is_from": "Alexandria"}, {"formula": "TiIn", "space_group": "P4/mmm", "share_of_atoms": 0.333, "formation_energy_eV_per_atom": -0.263, "structure_is_from": "the Materials Project"}], "energy_above_that_mixture_meV_per_atom": -14}, "structure": {"cell": {"a": 4.032, "c": 4.271}, "sites": [["Ti", "2e", 0, 0.5, 0.5], ["Zn", "1a", 0, 0, 0], ["In", "1c", 0.5, 0.5, 0]], "relaxed_in": "r²SCAN", "before_relaxation": {"source": "a calculated one from the Alexandria database", "space_group": "P4/mmm", "cell": {"a": 4.06, "c": 4.209}, "sites": [["Ti", "2e", 0, 0.5, 0.5], ["Zn", "1a", 0, 0, 0], ["In", "1c", 0.5, 0.5, 0]]}}, "notes_on_the_results": {"notes": ["The relaxed crystal is itself among the listed phases, one from Alexandria.", "Its electrons could fill whole bands, but these overlap the next by at least 1.76 eV."]}, "run_times": {"relaxation_and_ground_state": ["The learned potential PET-MAD, first guess at the structure, which DFT may not use (4 atoms): 11 s on 4 vCPUs (AMD EPYC).", "r²SCAN single point, 13 runs: from 5 s (4 atoms, 588 k-points, light settings) to 18 s (16 atoms, 160 k-points, spin-polarised, light settings) on 4 vCPUs (AMD EPYC), summing to 2.4 min.", "r²SCAN single point, 3 runs (spin-polarised): from 7 s (16 atoms, 192 k-points, light settings) to 7 s (8 atoms, 9×9×9 k-mesh) on 16 vCPUs (AMD EPYC), summing to 21 s.", "r²SCAN relaxation (4 atoms, 588 k-points, spin-polarised, 6 steps): 16 s on 4 vCPUs (AMD EPYC).", "r²SCAN relaxation, 4 runs (spin-polarised): from 11 s (8 atoms, 7×7×7 k-mesh, 5 steps) to 21 s (4 atoms, 3,042 k-points, 6 steps) on 16 vCPUs (AMD EPYC), summing to 64 s.", "r²SCAN single point with band energies (8 atoms, 576 k-points, bands at 160 k-points, spin-polarised): 14 s on 16 vCPUs (AMD EPYC).", "Together these used 38 vCPU-minutes."]}}